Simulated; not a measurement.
{"formula": "Bi2ZnF11", "space_group": "Ibam", "property": "electric field gradients and quadrupole couplings", "method": {"name": "r²SCAN", "program": "dft", "known_error": "In our tests on 74 crystals, 83 quadrupole couplings of various elements lay typically 10% from the measured ones, and within 25% four times in five, though small ones can be far off."}, "notes": ["The gradients are for atoms at rest. Vzz is the tensor's principal value of largest size. A coupling is the size of eQVzz/h, for the isotope's tabulated quadrupole moment Q (Stone, IAEA, INDC(NDS)-0833, 2021, and for Bi arXiv:2503.19488). A site's number counts its element's sites in the structure's order. The gradients are calculated with harder PAW data than usual, which can change the gradients at elements other than Bi by about a tenth.", "Spin–orbit coupling is left out, which can move the gradients at and beside Bi. In our tests it moved some heavy elements' by next to nothing, and Bi's in Bi₂Se₃ by over half."], "caution": "Some of these results are doubtful; see the notes after them.", "structure": {"cell": {"a": 8.21, "b": 9.782, "c": 10.318}, "sites": [["Bi", "8j", 0.1228, 0.3045, 0], ["Zn", "4a", 0, 0, 0.25], ["F", "4d", 0.5, 0, 0], ["F", "8j", 0.1422, 0.7118, 0], ["F", "16k", 0.0764, 0.141, 0.1313], ["F", "16k", 0.2282, 0.4001, 0.1536]], "relaxed_in": "r²SCAN", "starting_structure": "a calculated one from the Alexandria database"}, "values": {"sites": {"Bi": {"Vzz_1e21_V_per_m2": 22.7, "asymmetry": 0.29, "Vzz_axis": "towards a neighbouring F", "isotope": "209Bi", "quadrupole_coupling_size_MHz": 231, "highest_NQR_line_MHz": 38.3}, "Zn": {"Vzz_1e21_V_per_m2": 7.21, "asymmetry": 0.38, "isotope": "67Zn", "quadrupole_coupling_size_MHz": 21.3, "highest_NQR_line_MHz": 6.21}, "F1": {"Vzz_1e21_V_per_m2": 21.1, "asymmetry": 0.13}, "F2": {"Vzz_1e21_V_per_m2": 19.7, "asymmetry": 0.04}, "F3": {"Vzz_1e21_V_per_m2": 19.4, "asymmetry": 0.04}, "F4": {"Vzz_1e21_V_per_m2": 19.6, "asymmetry": 0.14}}}, "ground_state": {"method": "r²SCAN", "program": "dft", "energy_above_hull_meV_per_atom": 102, "magnetic_order": "none"}, "notes_on_the_results": {"notes": ["By Löwdin's projections, Bi's p orbital along the axis of Vzz holds 0.44 electrons, and the two across it 0.44 each on average. These counts move charge from anions to cations, so they compare only between sites with like neighbours, and to about 0.03 electron. In our tests an imbalance of under 0.2 electron followed the gradient poorly.", "At Zn, F1, F2, F3 and F4, a coarser mesh of k-points may change the gradient by up to a quarter, or by 0.04 × 10²¹ V/m² where it is small.", "The remaining notes are on the crystal's structure and ground state.", "The ground state's Fermi level lies about 1.5 eV above a gap of about 0.6 eV, with 2 electrons between them for every 28 atoms.", "By the formula's charges, its Bi has a partly filled s shell, so in the real crystal those ions may split into two valences and open a gap. In our tests BaBiO₃, SrBiO₃ and BiO₂ were metals with one Bi site, but had gaps in lower forms with two."]}, "run_times": {"this_property": ["r²SCAN single point with electric field gradients, 2 runs (28 atoms, 800 eV cutoff): 35 s (5×5×5 k-mesh) and 60 s (256 k-points) on 16 vCPUs (AMD EPYC).", "r²SCAN single point (28 atoms, 6×6×6 k-mesh): 33 s on 16 vCPUs (Intel Xeon).", "Together these used 34 vCPU-minutes."]}}